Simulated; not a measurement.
{"formula": "AgCuInF6", "space_group": "C2/c", "property": "surface energy and band edges", "of": {"face": "(1 1 0)", "termination": "CuF2 (out of CuInF3), with F at 1.30 Å, InF (out of CuInF3) at 1.50 Å and Ag2F4 at 3.14 Å beneath it as cut"}, "method": {"name": "r²SCAN on a slab, with HSE06 for the band edges that are marked so", "program": "dft", "known_error": "Magnets with a gap are untested, and on ten faces of other crystals ionisation energies were on average 0.8 eV too low in r²SCAN and 0.4 eV off in HSE06, and up to 1.7 and 1.1 too low."}, "notes": ["The slab was started in the crystal's magnetic order, and no other was tried at the face.", "The band edges are the crystal's own, and leave out the face's states in the gap.", "The moments are sizes, for each element's outermost atoms, however deep those lie. Each is within a sphere whose radius is about 0.4 of its atom's shortest bond, so a change in that bond at the face changes the value by that alone.", "The cut isn't flat, but goes round some atoms.", "The cut breaks 7.3 Ag–F (2.52 to 2.53 Å) and 7.3 Cu–F (1.94 to 2.27 Å) bonds per nm², for the two new faces together.", "The slab's atoms weren't shaken in DFT, so any distortion that orders the orbitals at the face may have been missed. In our tests with a U on six faces whose ions have a choice of orbitals, shaking lowered two surface energies, by 12 and 23%.", "The slab is bare and stoichiometric. A learned potential (PET-OMat) chose its cut and starting positions, from which r²SCAN relaxed it, with its middle held. A reconstruction may have been missed.", "The remaining notes are on the crystal's structure and ground state.", "r²SCAN can choose the wrong magnetic order, or give one to a crystal that really has none."], "caution": "Some of these results are doubtful; see the notes after them.", "values": {"surface_energy_J_per_m2": 0.47, "ionisation_energy_eV": 6.0, "electron_affinity_eV": 5.06, "ionisation_energy_hse06_eV": 6.23, "electron_affinity_hse06_eV": 2.86, "gap_at_face_eV": 0.22, "empty_surface_states_below_conduction_bottom_eV": 0.72, "tensile_surface_stress_averaged_over_directions_N_per_m": -0.1, "outer_atoms_move_out_from_slab_middle_A": {"F": {"least": -0.24, "greatest": 0.02}, "Cu": -0.38}, "moment_within_spheres_of_topmost_atoms_μB": {"Cu": 0.64}, "their_moment_within_spheres_in_the_crystal_μB": {"Cu": 0.76}}, "structure": {"cell": {"a": 5.674, "b": 9.243, "c": 10.074, "beta": 91.24}, "sites": [["Ag", "4a", 0, 0, 0], ["Cu", "4e", 0, 0.3323, 0.25], ["In", "4e", 0, 0.6704, 0.25], ["F", "8f", 0.1309, 0.4891, 0.3553], ["F", "8f", 0.1669, 0.1817, 0.8705], ["F", "8f", 0.1756, 0.1869, 0.3488]], "relaxed_in": "r²SCAN", "starting_structure": "a calculated one from the Alexandria database", "slab": {"atoms": 180, "thickness_A": 24.2, "surface_cell": {"a": 10.07, "b": 10.85, "gamma": 90.6}}}, "ground_state": {"method": "r²SCAN", "program": "dft", "energy_above_hull_meV_per_atom": 49, "magnetic_order": "antiferromagnetic", "kind_of_order_is_decided_in_this_method": false}, "notes_on_the_results": {"notes": ["HSE06 changes the step in potential across the face by 0.8 eV, far more than usual, so its band edges are less sure.", "The remaining notes are on the crystal's structure and ground state.", "The crystal's relaxation began in space group P-31c with 18 atoms in the primitive cell, and didn't keep that symmetry.", "The magnetic order is undecided, since the lowest states are too close to rank with confidence.", "The gap depends on the order: in r²SCAN and on the same k-points, another state, with a net moment of 1.0 μB per formula unit, has a gap that is 0.08 eV narrower.", "Against the structure on which the magnetic orders were first compared, the lowest one's relaxation strains the crystal by up to 3.9% and shifts atoms by up to 0.16 Å.", "Without a U, the gap in r²SCAN of a compound with moments on an open d shell can be several times too narrow."]}, "run_times": {"this_property": ["The learned potential PET-OMat, first guess at the structure, which DFT may not use (36 atoms): 10 s on 4 vCPUs (AMD EPYC).", "The learned potential PET-OMat, screening and relaxations of candidate slabs, 6 runs: from 9 s (at most 96 atoms) to 14 min (at most 193 atoms, 11 faces) on 16 vCPUs (AMD EPYC), summing to 27 min.", "r²SCAN relaxation in a fixed cell, 5 runs (spin-polarised, cell with vacuum): from 2.0 min (72 atoms, 12 k-points, 5 steps) to 12 min (108 atoms, 6 k-points, 12 steps) on 16 vCPUs (AMD EPYC), summing to 35 min.", "r²SCAN relaxation in a fixed cell, 2 runs (180 atoms, spin-polarised, cell with vacuum, 5 steps): 9.1 min (9 k-points) and 16 min (16 k-points) on 32 vCPUs.", "r²SCAN single point, 11 runs (spin-polarised): from 43 s (72 atoms, 6 k-points, cell with vacuum) to 5.7 min (36 atoms, 420 k-points) on 16 vCPUs (AMD EPYC), summing to 28 min.", "r²SCAN single point (180 atoms, 30 k-points, spin-polarised, cell with vacuum): 21 min on 32 vCPUs (Intel Xeon).", "r²SCAN single point with band energies, 2 runs (spin-polarised): 17 s (18 atoms, 75 k-points, bands at 1 k-point) and 8.3 min (108 atoms, 20 k-points, bands at 22 k-points, cell with vacuum) on 16 vCPUs (AMD EPYC).", "r²SCAN single point with band energies (18 atoms, 30 k-points, bands at 1 k-point, spin-polarised): 28 s on 4 vCPUs (AMD EPYC).", "r²SCAN single point with band energies (180 atoms, 30 k-points, bands at 14 k-points, spin-polarised, cell with vacuum): 30 min on 32 vCPUs (Intel Xeon).", "HSE06 single point with band energies (18 atoms, 30 k-points, bands at 2 k-points, spin-polarised): 58 s on 16 vCPUs (AMD EPYC).", "HSE06 single point, 2 runs (spin-polarised, cell with vacuum): 9.6 min (72 atoms, 6 k-points) and 19 min (108 atoms, 4 k-points) on 16 vCPUs.", "Together these used 75 vCPU-hours.", "These runs were for 4 cuts of its faces together."]}}